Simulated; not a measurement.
{"formula": "V5Cr4Ru", "space_group": "P4/mmm", "property": "Bader charges", "method": {"name": "r²SCAN, with Bader's analysis of the density", "program": "our DFT code", "known_error": "In our tests on over 100 crystals, our DFT code's and VASP's mean charges of an element differed by 0.01 e in the median, and by about 0.3 e at most, in perchlorates, where our DFT code's match a calculation with all the electrons."}, "notes": ["Sites are numbered by element in the order of the structure's list, and are given only where an element's atoms differ by 0.05 e or more.", "A Bader charge is not an oxidation state: in a salt it's usually smaller, and in an alloy it also counts how the atoms share the space.", "Our own script averages the atoms' charges, and gives any maximum of the density on a bond between two like atoms of a non-metal or metalloid to those atoms.", "Electrons between the atoms, as in an electride, count as an atom's unless the density has a maximum there.", "The remaining notes are on the crystal's structure and ground state.", "r²SCAN puts the magnetic metals Cr, Fe and Co too low in energy beside many of their compounds, so one that has been made can seem unstable, most of all where that element is among its competing phases.", "r²SCAN can give a metal moments that are too large, or that the real one lacks, and can choose the wrong order."], "caution": "The crystal's structure or ground state is in some doubt; see the notes after the results.", "structure": {"cell": {"a": 2.946, "c": 14.745}, "sites": [["V", "1a", 0, 0, 0], ["V", "2g", 0, 0, 0.199], ["V", "2g", 0, 0, 0.3958], ["Cr", "2h", 0.5, 0.5, 0.0999], ["Cr", "2h", 0.5, 0.5, 0.2992], ["Ru", "1d", 0.5, 0.5, 0.5]], "relaxed_in": "r²SCAN", "starting_structure": "a calculated one from the Open Quantum Materials Database"}, "values": {"mean_charges_e": {"V": 0.58, "Cr": -0.42, "Ru": -1.24}, "charges_of_unlike_sites_e": {"V1": 0.45, "V2": 0.49, "V3": 0.74, "Cr1": -0.44, "Cr2": -0.39}, "mean_basin_volumes_Å3": {"V": 11.0, "Cr": 13.8, "Ru": 17.9}}, "ground_state": {"method": "r²SCAN", "program": "our DFT code", "energy_above_hull_meV_per_atom": 53, "magnetic_order": "ferrimagnetic", "kind_of_order_is_decided_in_this_method": false}, "notes_on_the_results": {"notes": ["The remaining notes are on the crystal's structure and ground state.", "The magnetic order is undecided, since the lowest states are too close to rank with confidence."]}, "run_times": {"this_property": ["Our DFT code, r²SCAN single point with Bader charges (10 atoms, 676 k-points, spin-polarised): 2.5 min on 4 vCPUs (AMD EPYC)."]}}